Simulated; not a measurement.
{"formula": "Ba8Au3N", "space_group": "C222", "property": "electric field gradients and quadrupole couplings", "method": {"name": "r²SCAN", "program": "dft", "known_error": "These runs use's own PAW data, which differ from the ground state's."}, "notes": ["The gradients are for atoms at rest. Vzz is the tensor's principal value of largest size. A coupling is the size of eQVzz/h, for the isotope's tabulated quadrupole moment Q (Stone, IAEA, INDC(NDS)-0833, 2021). A site's number counts its element's sites in the structure's order.", "Spin–orbit coupling is left out, which can move the gradients at and beside Au. In our tests it moved some heavy elements' by next to nothing, and Bi's in Bi₂Se₃ by over half."], "caution": "Some of these results are doubtful; see the notes after them.", "structure": {"cell": {"a": 9.142, "b": 13.134, "c": 9.175}, "sites": [["Ba", "4g", 0, 0.2484, 0], ["Ba", "4h", 0, 0.214, 0.5], ["Ba", "8l", 0.2168, 0.0016, 0.7169], ["Au", "2a", 0, 0, 0], ["Au", "4k", 0.25, 0.25, 0.7455], ["N", "2d", 0, 0, 0.5]], "relaxed_in": "r²SCAN", "starting_structure": "a calculated one from the Alexandria database"}, "values": {"sites": {"Ba1": {"Vzz_1e21_V_per_m2": 6.28, "asymmetry": 0.94, "isotope": "137Ba", "quadrupole_coupling_size_MHz": 35.8, "highest_NQR_line_MHz": 20.4}, "Ba2": {"Vzz_1e21_V_per_m2": 11.1, "asymmetry": 0.84, "isotope": "137Ba", "quadrupole_coupling_size_MHz": 63.1, "highest_NQR_line_MHz": 35.1}, "Ba3": {"Vzz_1e21_V_per_m2": -9.83, "asymmetry": 0.19, "isotope": "137Ba", "quadrupole_coupling_size_MHz": 56.1, "highest_NQR_line_MHz": 28.2}, "Au1": {"Vzz_1e21_V_per_m2": 2.15, "asymmetry": 1.0, "isotope": "197Au", "quadrupole_coupling_size_MHz": 28.5, "highest_NQR_line_MHz": 16.4}, "Au2": {"Vzz_1e21_V_per_m2": -4.4, "asymmetry": 0.17, "Vzz_axis": "towards a neighbouring Ba", "isotope": "197Au", "quadrupole_coupling_size_MHz": 58.2, "highest_NQR_line_MHz": 29.3}, "N": {"Vzz_1e21_V_per_m2": -0.09, "asymmetry": 0.89, "isotope": "14N", "quadrupole_coupling_size_MHz": 0.043, "highest_NQR_line_MHz": 0.042}}}, "ground_state": {"method": "r²SCAN", "program": "dft", "energy_above_hull_meV_per_atom": 40, "magnetic_order": "none"}, "notes_on_the_results": {"notes": ["At Au1, a coarser mesh of k-points changes the gradient by 9%.", "At Au2, a coarser mesh of k-points changes the gradient by 5%.", "By Löwdin's projections in the DFT code, Au1's d orbitals hold 9.68 electrons, and dxy + dx²−y² − (dxz + dyz)/2 − dz² is 0.00, with z along the axis of Vzz; Au2's d orbitals hold 9.69 electrons, and dxy + dx²−y² − (dxz + dyz)/2 − dz² is 0.00, with z along the axis of Vzz. These counts move charge from anions to cations, so they compare only between sites with like neighbours, and to about 0.03 electron. A positive imbalance makes Vzz more positive, but uneven p orbitals, which aren't counted, often outweigh it.", "The gradient at Au1 and Au2 is less sure than the known error says. Those of linear gold(I) were 11 to 38% too small, and those of square-planar gold(III) up to 1.9 mm/s off, most of all where the measured one is near zero.", "At Ba1, Ba2, Ba3 and N, a coarser mesh of k-points may change the gradient by up to a quarter, or by 0.04 × 10²¹ V/m² where it is small.", "Where the asymmetry is near 1, Vzz's sign and axis say little."]}, "run_times": {"this_property": ["r²SCAN single point with electric field gradients (12 atoms, 384 k-points): 3.8 min on 4 vCPUs (Intel Xeon).", "r²SCAN single point with electric field gradients on a coarser k-mesh as a check (12 atoms, 180 k-points): 3.0 min on 4 vCPUs (Intel Xeon).", "r²SCAN single point (12 atoms, 192 k-points): 36 s on 16 vCPUs (AMD EPYC).", "Together these used 37 vCPU-minutes."]}}